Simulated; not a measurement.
{"formula": "HfZn2", "space_group": "Fd-3m", "property": "phonon spectrum", "method": {"name": "harmonic phonons by finite displacements in r²SCAN", "program": "The DFT code for the forces and phonopy 4.13 for the interpolation, with our own scripts for the force constants and sums", "known_error": "In our tests on crystals that r²SCAN makes magnetic metals, the highest optical frequency at Γ, without any longitudinal shift, was typically 4% from the measured one and at worst 19% (12 crystals), but it gave a stable ferromagnet (hcp Co) a large imaginary mode in two programs."}, "notes": ["The force constants are from frozen waves at 6 distinct wavevectors, on a superlattice that is at least 14 Å across.", "The electrons are smeared by 0.15 eV, which weakens any anomaly that comes from the Fermi surface.", "The sums over the modes are given whether or not the crystal survives to each temperature, and leave out anharmonicity, thermal expansion, the electrons' part and the spins' part.", "The k-points can move a metal's low modes far: in our tests a denser mesh raised one by half in one metal, and made a large imaginary one real in another.", "The spectrum is that of this magnetic state, and weak moments that the real metal lacks could hide an instability.", "An instability that the Fermi surface causes between the calculated wavevectors could be missed, as could a weak one to a uniform strain.", "The Debye temperature is that of a Debye spectrum with the same mean frequency, and can lie far from the usual one, which rests on the sound waves.", "The dispersion's lines are in the reciprocal axes of the conventional cell, and run from Γ up to the wave that doubles the primitive cell. A point with * is interpolated, which is least sure for the lowest branches, and can make a real mode imaginary.", "The values leave out spin–orbit coupling.", "The remaining notes are on the crystal's structure and ground state.", "r²SCAN can give a metal moments that are too large, or that the real one lacks, and can choose the wrong order."], "values": {"has_imaginary_modes": false, "highest_frequency_cm-1": 279, "optical_frequencies_at_gamma_cm-1": [111, 111, 111, 117, 117, 117, 136, 136, 136, 170, 170, 208, 208, 208, 279], "frequencies_at_zone_boundary_cm-1": {"L": [84, 84, 96, 96, 106, 110, 119, 119, 119, 147, 147, 150, 150, 161, 187, 196, 196, 256], "X": [95, 95, 102, 102, 110, 110, 111, 111, 138, 138, 163, 163, 163, 163, 164, 164, 231, 231]}, "dispersion_cm-1": {"(ζ, 0, 0)": {"ζ = 0": [0, 0, 0, 111, 111, 111, 117, 117, 117, 136, 136, 136, 170, 170, 208, 208, 208, 279], "ζ = 1/4*": [31, 31, 51, 112, 112, 114, 115, 116, 116, 132, 137, 137, 167, 171, 205, 205, 209, 275], "ζ = 1/2": [59, 59, 91, 110, 110, 113, 116, 116, 121, 129, 142, 142, 160, 173, 195, 195, 211, 265], "ζ = 3/4*": [82, 82, 105, 105, 107, 113, 114, 114, 129, 145, 149, 150, 150, 171, 180, 180, 218, 248], "ζ = 1": [95, 95, 102, 102, 110, 110, 111, 111, 138, 138, 163, 163, 163, 163, 164, 164, 231, 231]}, "(ζ, ζ, 0)": {"ζ = 0": [0, 0, 0, 111, 111, 111, 117, 117, 117, 136, 136, 136, 170, 170, 208, 208, 208, 279], "ζ = 1/4*": [42, 43, 70, 112, 113, 113, 113, 114, 118, 132, 137, 139, 166, 170, 202, 204, 207, 272], "ζ = 1/2": [75, 77, 99, 104, 109, 112, 113, 122, 127, 127, 144, 149, 158, 169, 191, 192, 205, 255], "ζ = 3/4*": [92, 95, 99, 103, 104, 110, 111, 124, 131, 132, 148, 152, 166, 172, 175, 179, 219, 237], "ζ = 1": [95, 95, 102, 102, 110, 110, 111, 111, 138, 138, 163, 163, 163, 163, 164, 164, 231, 231]}, "(ζ, ζ, ζ)": {"ζ = 0": [0, 0, 0, 111, 111, 111, 117, 117, 117, 136, 136, 136, 170, 170, 208, 208, 208, 279], "ζ = 1/8*": [27, 27, 44, 111, 113, 113, 115, 116, 116, 135, 135, 137, 169, 169, 207, 207, 208, 276], "ζ = 1/4*": [52, 52, 82, 110, 110, 111, 112, 118, 118, 135, 135, 141, 166, 166, 202, 202, 204, 269], "ζ = 3/8*": [72, 72, 103, 103, 106, 110, 112, 120, 120, 139, 139, 151, 159, 159, 195, 198, 198, 261], "ζ = 1/2": [84, 84, 96, 96, 106, 110, 119, 119, 119, 147, 147, 150, 150, 161, 187, 196, 196, 256]}}, "density_of_states": {"bin_width_cm-1": 20, "percent_of_modes": [0, 0, 1, 4, 9, 28, 14, 13, 10, 8, 6, 1, 3, 1]}, "mean_frequency_cm-1": 140, "mean_frequency_by_element_cm-1": {"Hf": 106, "Zn": 157}, "debye_temperature_of_the_mean_frequency_K": 269, "widest_gap_cm-1": 0, "zero_point_energy_meV_per_atom": 26.1, "vibrational_free_energy_meV_per_atom": {"50 K": 26, "100 K": 21, "200 K": 0, "298 K": -33, "600 K": -177, "1000 K": -428}, "vibrational_entropy_J_per_K_mol_atoms": {"50 K": 3.6, "100 K": 12.9, "200 K": 27.2, "298 K": 36.6, "600 K": 53.6, "1000 K": 66.3}, "isochoric_heat_capacity_J_per_K_mol_atoms": {"50 K": 8.6, "100 K": 17.9, "200 K": 22.8, "298 K": 23.9, "600 K": 24.7, "1000 K": 24.8}, "isochoric_specific_heat_at_298_K_J_per_g_K": 0.232, "mean_on_site_force_constant_N_per_m": {"Hf": 125, "Zn": 103}, "rms_displacement_along_one_axis_at_298_K_Å": {"Hf": 0.068, "Zn": 0.08}, "rms_displacement_along_one_axis_at_0_K_Å": {"Hf": 0.031, "Zn": 0.042}}, "measured": ["Measured: Debye temperature 289 K (cubic Laves, MgCu2 type, calorimetric, low-temperature heat capacity)."], "structure": {"origin_choice": 2, "cell": {"a": 7.287}, "sites": [["Hf", "8a", 0.125, 0.125, 0.125], ["Zn", "16d", 0.5, 0.5, 0.5]], "relaxed_in": "r²SCAN", "starting_structure": "a measured one from the Crystallography Open Database"}, "ground_state": {"method": "r²SCAN", "program": "dft", "energy_above_hull_meV_per_atom": 0, "magnetic_order": "ferromagnetic"}, "notes_on_the_results": {"notes": ["The zone's boundary is listed only where a wave doubles the cell. The softest mode there has 91% of its kinetic energy on Hf, and moves the atoms mostly across the wavevector. Hf moves furthest.", "The spectrum has no gap wider than 6 cm⁻¹.", "The forces are those of its calculated ferromagnetic order at 0 K."]}, "run_times": {"this_property": ["r²SCAN single point (6 atoms, 1,024 k-points, spin-polarised): 18 s on 4 vCPUs (AMD EPYC).", "r²SCAN single point, 14 runs (spin-polarised): from 38 s (6 atoms, 1,024 k-points) to 4.5 min (24 atoms, 256 k-points) on 16 vCPUs, summing to 31 min.", "phonopy, phonon spectrum and thermal properties from given force constants (6 atoms): 2 s on 4 vCPUs (AMD EPYC).", "phonopy, phonon density of states from given force constants (6 atoms): 2 s on 4 vCPUs (AMD EPYC).", "phonopy, phonon dispersion from given force constants (6 atoms): 2 s on 4 vCPUs (AMD EPYC).", "Together these used 8.2 vCPU-hours."]}}